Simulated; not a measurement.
{"formula": "TaPtTe5", "space_group": "Cmcm", "property": "surface energy and work function", "of": {"face": "(0 1 0)", "termination": "Te, with 2 Te at 0.79 Å beneath it as cut"}, "method": {"name": "r²SCAN+rVV10 on a slab", "program": "dft", "known_error": "In our r²SCAN tests, work functions were 0.2 eV too low on average and up to 0.7 (37 faces of 16 crystals), and five elements' mean surface energies within 21% of measurement; compounds' are untested."}, "notes": ["The surface stress is rough: in our test on one face of a metal, it went from 0.8 to 1.9 N/m with the mesh and the thickness.", "Layers, chains or molecules can stay where the learned potential left them, with forces under the limit, so the outer atoms' moves are unsure.", "The cut breaks no bond between nearest neighbours.", "The slab is bare and stoichiometric. A learned potential (PET-OMat) chose its cut and starting positions, from which r²SCAN+rVV10 relaxed it. A reconstruction may have been missed, and no other thickness was tried.", "The values leave out spin–orbit coupling."], "structure": {"cell": {"a": 3.746, "b": 13.607, "c": 15.502}, "sites": [["Pt", "4a", 0, 0, 0], ["Ta", "4c", 0, 0.4898, 0.25], ["Te", "4c", 0, 0.8334, 0.25], ["Te", "8f", 0, 0.0999, 0.1483], ["Te", "8f", 0, 0.3918, 0.0806]], "relaxed_in": "r²SCAN+rVV10", "starting_structure": "a calculated one from the Materials Project", "slab": {"atoms": 28, "thickness_A": 13.6, "surface_cell": {"a": 3.75, "b": 15.5, "gamma": 90.0}}}, "values": {"surface_energy_J_per_m2": 0.18, "cleavage_energy_meV_per_A2": 22.2, "work_function_eV": 4.87, "tensile_surface_stress_averaged_over_directions_N_per_m": 0.1, "outer_atoms_move_out_from_slab_middle_A": {"Te": -0.01}}, "ground_state": {"method": "r²SCAN+rVV10", "program": "dft", "energy_above_hull_meV_per_atom": 0, "magnetic_order": "none"}, "run_times": {"this_property": ["The learned potential PET-OMat, first guess at the structure, which DFT may not use (14 atoms): 8 s on 4 vCPUs (Intel Xeon).", "The learned potential PET-OMat, screening and relaxations of candidate slabs, 2 runs (at most 112 atoms): 4.6 min (1 face) and 6.8 min (15 faces) on 16 vCPUs (Intel Xeon).", "r²SCAN+rVV10 relaxation in a fixed cell (28 atoms, 30 k-points, cell with vacuum, 4 steps): 25 s on 16 vCPUs (AMD EPYC).", "r²SCAN+rVV10 single point, 2 runs: 87 s (28 atoms, 60 k-points, cell with vacuum) and 5.1 min (14 atoms, 600 k-points) on 4 vCPUs.", "r²SCAN+rVV10 single point (14 atoms, 600 k-points): 4 s on one H100 GPU.", "r²SCAN+rVV10 relaxation in a fixed cell (56 atoms, 20 k-points, cell with vacuum, 7 steps): 5.7 min on 16 vCPUs (AMD EPYC).", "r²SCAN+rVV10 single point (56 atoms, 30 k-points, cell with vacuum): 2.4 min on 16 vCPUs (AMD EPYC).", "Together these used 5.8 vCPU-hours and 4 s of an H100.", "These runs were for 2 cuts of its faces together."]}}